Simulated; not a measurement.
{"formula": "K3TmV2O8", "space_group": "P-3m1", "property": "dielectric response", "method": {"name": "r²SCAN perturbation theory, at 0 K", "program": "our DFT code", "known_error": "In our tests against measurements, in r²SCAN, electronic permittivities under 5, in transition metals' compounds, were typically 10% off (4 crystals), and static ones under 20 were 4% off (85, mostly measured at room temperature); in oxides with 4f in the core, three electronic ones were within 7% and four static ones under 30 were 1 to 22% off."}, "notes": ["The indices and the reflectance, at normal incidence, hold well below the gap and above the vibrations, and the polarisability is by Clausius and Mossotti's relation. A single permittivity is a mean over directions, and the single index and the reflectance follow from the mean electronic permittivity. The principal indices are listed lowest first, and the birefringence is their spread.", "Tensors have x along a and y in the plane of a and b, and a Born tensor is that of the atom at its site's listed position, with a row for each direction of the field. An element's sites are numbered in the structure's order.", "The listed frequencies are harmonic, at Γ and transverse, with each degenerate set given once. Stability away from Γ wasn't calculated.", "The remaining notes are on the crystal's structure and ground state.", "Tm is calculated as trivalent, with its 4f electrons held in the core, so their moment and levels are left out. Its PAW file is pslibrary's, regenerated with an added f projector that was set by agreement with VASP.", "Tm's empty 4f level may really lie below the conduction band, and narrow the gap.", "The gap in r²SCAN is usually too narrow, unless a real 4f level lies inside it."], "values": {"static_permittivity": 13.7, "electronic_permittivity": 3.16, "ionic_permittivity": 10.6, "refractive_index": 1.78, "principal_refractive_indices": [1.773, 1.782, 1.782], "birefringence": 0.009, "reflectance_below_the_gap": 0.079, "electronic_polarisability_Å3_per_formula_unit": 22.4, "static_permittivity_tensor": [[16.9, 0, 0], [0, 16.9, 0], [0, 0, 7.49]], "electronic_permittivity_tensor": [[3.17, 0, 0], [0, 3.17, 0], [0, 0, 3.14]], "born_charges_e": [{"site": "K1", "mean": 1.23, "tensor": [[1.25, 0, 0], [0, 1.25, 0], [0, 0, 1.19]]}, {"site": "K2", "mean": 1.18, "tensor": [[1.12, 0, 0], [0, 1.12, 0], [0, 0, 1.31]]}, {"site": "Tm", "mean": 4.89, "tensor": [[5.15, 0, 0], [0, 5.15, 0], [0, 0, 4.36]]}, {"site": "V", "mean": 3.57, "tensor": [[3.55, 0, 0], [0, 3.55, 0], [0, 0, 3.61]]}, {"site": "O1", "mean": -1.53, "tensor": [[-0.7, 0, 0], [0, -0.7, 0], [0, 0, -3.17]]}, {"site": "O2", "mean": -2.1, "tensor": [[-3.02, 1.1, -1.13], [1.1, -1.75, 0.65], [-0.93, 0.54, -1.51]]}], "infrared_active_frequencies_cm-1": [34, 106, 119, 136, 148, 174, 224, 312, 370, 381, 763, 842, 952], "permittivity_that_each_adds": [4.86, 0.14, 0.44, 0.96, 0.12, 2.22, 0.58, 0.15, 0.06, 0.0, 0.79, 0.18, 0.08], "other_optical_frequencies_cm-1": [43, 91, 130, 130, 135, 167, 220, 340, 381, 391, 770, 911, 967], "highest_polar_longitudinal_frequency_cm-1": 1011}, "structure": {"cell": {"a": 5.872, "c": 7.491}, "sites": [["K", "1a", 0, 0, 0], ["K", "2d", "1/3", "2/3", 0.3179], ["Tm", "1b", 0, 0, 0.5], ["V", "2d", "1/3", "2/3", 0.7579], ["O", "2d", "1/3", "2/3", 0.9774], ["O", "6i", 0.1738, 0.8262, 0.6758]], "relaxed_in": "r²SCAN", "starting_structure": "a measured one from the Crystallography Open Database"}, "ground_state": {"method": "r²SCAN", "program": "our DFT code", "energy_above_hull_meV_per_atom": 0, "magnetic_order_without_4f_moments": "none"}, "notes_on_the_results": {"notes": ["Of the 10.6 that the ions add to the mean permittivity, 4.86 comes from the vibration at 34 cm⁻¹ (kinetic energy 75% K and 20% O), 2.22 from that at 174 cm⁻¹ (58% Tm and 31% O) and 0.96 from that at 136 cm⁻¹ (83% K). The polar vibrations' mean frequency, weighted by what each adds and taken over inverse squares, is 49 cm⁻¹.", "The lowest optical vibration's kinetic energy is 75% K and 20% O, and the highest one's 70% O and 30% V.", "The structure's symmetry forbids piezoelectricity."]}, "run_times": {"this_property": ["Our DFT code, r²SCAN DFPT Γ-point phonons, permittivity and Born charges with their ground state (14 atoms, 48 k-points): 3.1 min on 16 vCPUs (AMD EPYC)."]}}